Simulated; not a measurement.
{"formula": "C4H10N12O8", "space_group": "C2/c", "property": "effective masses", "method": {"name": "r²SCAN+rVV10 without spin–orbit coupling or phonons, as the bare bands' conductivity masses, averaged over each edge's carriers at 300 K", "program": "The DFT code and BoltzTraP2 26.3.1", "known_error": "We have no test on crystals of molecules or on bands as narrow as its electrons', whose masses depend strongly on the functional, and whose real carriers often hop as small polarons."}, "notes": ["A carrier's mass is the harmonic mean over directions.", "The distance to the next band is the least at one k-point, among the states within 0.1 eV of the edge.", "Values are capped at 50 mₑ. A heavier mass is only rough, and the interpolation's noise can make it far too light.", "Coordinates of k are in the reciprocal axes of the conventional cell.", "The remaining notes are on the crystal's structure and ground state.", "In a crystal of molecules, the gap in r²SCAN+rVV10 was typically 35 to 45% narrower than by G₀W₀ in our tests."], "values": {"electron_mass_mₑ": 8.8, "electron_masses_by_direction_mₑ": {"along b": 3.2, "at 10° from c": 47, "at 10° from the normal to the bc plane": "over 50"}, "electron_density_of_states_mass_mₑ": 13, "effective_density_of_conduction_states_at_300_K_per_cm3": 1.2e+21, "conduction_bottom_at": "zone-boundary point k = (0.5, 0.5, 0)", "distance_to_the_next_conduction_band_eV": 0.0, "hole_mass_mₑ": 2.5, "hole_masses_by_direction_mₑ": {"along c": 1.2, "along b": 2.7, "normal to the bc plane": "over 50"}, "hole_density_of_states_mass_mₑ": 3.4, "effective_density_of_valence_states_at_300_K_per_cm3": 1.6e+20, "valence_top_at": "zone-boundary point k = (1, 0, 0)", "distance_to_the_next_valence_band_eV": 0.04}, "structure": {"cell": {"a": 26.484, "b": 4.566, "c": 10.844, "beta": 92.21}, "sites": [["C", "8f", 0.003, 0.1865, 0.3189], ["C", "8f", 0.1086, 0.3358, 0.1012], ["H", "8f", 0.0136, 0.0111, 0.6434], ["H", "8f", 0.0422, 0.2017, 0.3526], ["H", "8f", 0.1877, 0.4476, 0.1435], ["H", "8f", 0.2277, 0.0239, 0.8821], ["H", "8f", 0.2489, 0.1668, 0.2728], ["O", "8f", 0.02, 0.4444, 0.1258], ["O", "8f", 0.1341, 0.2024, 0.4007], ["O", "8f", 0.1845, 0.0986, 0.0006], ["O", "8f", 0.2472, 0.48, 0.1822], ["N", "8f", 0.0695, 0.4696, 0.1564], ["N", "8f", 0.0858, 0.3201, 0.7352], ["N", "8f", 0.0999, 0.1206, 0.0206], ["N", "8f", 0.1338, 0.3185, 0.733], ["N", "8f", 0.1412, 0.0036, 0.9725], ["N", "8f", 0.1487, 0.4752, 0.153]], "relaxed_in": "r²SCAN+rVV10", "starting_structure": "a measured one from the Crystallography Open Database"}, "ground_state": {"method": "r²SCAN+rVV10", "program": "dft", "energy_above_hull_meV_per_atom": 565, "magnetic_order": "none"}, "notes_on_the_results": {"notes": ["Electrons, whose edge lies at the zone-boundary point k = (0.5, 0.5, 0): 3.24 mₑ along b, 47.4 at 10° from c and 84 at 10° from the normal to the bc plane, with a harmonic mean of 8.77. Their density-of-states mass, with all bands and valleys, is 13.3 mₑ. At the edge's own wavevector, the next band lies 0.01 eV higher. Among the states within 0.1 eV of the edge, that vertical distance falls to zero.", "Holes, whose edge lies at the zone-boundary point k = (1, 0, 0): 1.20 mₑ along c, 2.73 along b and 1700 normal to the bc plane, with a harmonic mean of 2.50. Their density-of-states mass, with all bands and valleys, is 3.40 mₑ. At the edge's own wavevector, the next band lies 0.05 eV lower. Among the states within 0.1 eV of the edge, that vertical distance falls to about 0.04 eV.", "The remaining notes are on the crystal's structure and ground state.", "Its volume ends 6% smaller and its cell's b ends 6% shorter than in the measured structure from which it began. The calculation leaves out thermal and zero-point expansion."]}, "run_times": {"this_property": ["r²SCAN+rVV10 single point with band energies, 6 runs (68 atoms, 25 k-points): from 18 s (bands at 1 k-point) to 2.5 min (bands at 320 k-points) on 16 vCPUs (Intel Xeon), summing to 7.7 min.", "BoltzTraP2, band interpolation and Boltzmann transport (68 atoms, 8 bands, 403 irreducible k-points): 3 s on 4 vCPUs (Intel Xeon).", "Together these used 2.0 vCPU-hours."]}}